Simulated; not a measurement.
{"formula": "ZnBe3Se4", "space_group": "P-43m", "property": "dielectric response", "method": {"name": "r²SCAN perturbation theory, at 0 K", "program": "dft", "known_error": "In our tests against measurements, in r²SCAN, electronic permittivities of main-group and closed-shell compounds were typically 4% too high (65 crystals), and static ones under 20 were 4% off (85, mostly measured at room temperature)."}, "notes": ["The indices and the reflectance, at normal incidence, hold well below the gap and above the vibrations, and the polarisability is by Clausius and Mossotti's relation.", "Tensors have x along a and y in the plane of a and b, and a Born tensor is that of the atom at its site's listed position, with a row for each direction of the field.", "The listed frequencies are harmonic, at Γ and transverse, with each degenerate set given once. Stability away from Γ wasn't calculated.", "The static permittivity is for a cell that keeps its shape, so it leaves out any part from a piezoelectric strain.", "The remaining notes are on the crystal's structure and ground state.", "The gap in r²SCAN is typically 20 to 30% too narrow, by our tests."], "caution": "Some of these results are doubtful; see the notes after them.", "structure": {"cell": {"a": 5.293}, "sites": [["Zn", "1a", 0, 0, 0], ["Be", "3c", 0, 0.5, 0.5], ["Se", "4e", 0.2618, 0.2618, 0.2618]], "relaxed_in": "r²SCAN", "starting_structure": "a calculated one, made by putting other elements into a structure from the Materials Project or the Crystallography Open Database and relaxing it with the learned potential PET-OMat"}, "values": {"static_permittivity": 8.11, "electronic_permittivity": 5.78, "ionic_permittivity": 2.33, "refractive_index": 2.4, "principal_refractive_indices": [2.403, 2.403, 2.403], "birefringence": 0.0, "reflectance_below_the_gap": 0.17, "electronic_polarisability_Å3_per_formula_unit": 21.7, "static_permittivity_tensor": [[8.11, 0, 0], [0, 8.11, 0], [0, 0, 8.11]], "electronic_permittivity_tensor": [[5.78, 0, 0], [0, 5.78, 0], [0, 0, 5.78]], "born_charges_e": [{"site": "Zn", "mean": 1.88}, {"site": "Be", "mean": 1.71, "tensor": [[1.88, 0, 0], [0, 1.63, 0], [0, 0, 1.63]]}, {"site": "Se", "mean": -1.75, "tensor": [[-1.75, 0.06, 0.06], [0.06, -1.75, 0.06], [0.06, 0.06, -1.75]]}], "infrared_active_frequencies_cm-1": [107, 240, 451, 552], "permittivity_that_each_adds": [0.21, 0.37, 1.63, 0.13], "other_optical_frequencies_cm-1": [140, 207, 230, 404], "highest_polar_longitudinal_frequency_cm-1": 564}, "ground_state": {"method": "r²SCAN", "program": "dft", "energy_above_hull_meV_per_atom": 25, "magnetic_order": "none"}, "notes_on_the_results": {"notes": ["The k-mesh may be coarse for the vibrations. It wasn't refined further, since a small error in their forces would change the static permittivity by under 4%.", "Of the 2.33 that the ions add to the mean permittivity, 1.63 comes from the vibration at 451 cm⁻¹ (kinetic energy 91% Be), 0.37 from that at 240 cm⁻¹ (53% Se and 47% Zn) and 0.21 from that at 107 cm⁻¹ (59% Se and 37% Zn). The polar vibrations' mean frequency, weighted by what each adds and taken over inverse squares, is 267 cm⁻¹.", "The lowest optical vibration's kinetic energy is 59% Se and 37% Zn, and the highest one's 99% Be."]}, "run_times": {"this_property": ["r²SCAN DFPT Γ-point phonons, permittivity and Born charges with their ground state (8 atoms, 54 k-points, further k-points of its own for the field's response): 44 s on 4 vCPUs (AMD EPYC)."]}}